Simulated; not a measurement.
{"material": "TaNi₂ on 6H-SiC(000-1)", "family": "contacts to silicon carbide", "design": {"semiconductor": "6H-SiC", "face": "(000-1)", "contact": "TaNi2"}, "name": "TaNi₂ on 6H-SiC(000-1)", "semiconductor": "6H-SiC", "semiconductor_face": "(000-1)", "contact": "TaNi2", "contact_structure": "relaxed from COD 1522278", "contact_space_group": "I4/mmm", "spin": "none, so any magnetic order is left out", "terminating_element": null, "segregated_element": null, "method": "Periodic cells of alternating semiconductor and contact, each with two interfaces and its own orientation of the contact, which takes the strain. The learned potential PET-MAD chose each cell's endings and arrangement. Our DFT code then relaxed all but the semiconductor's middle in r²SCAN (PAW, 480 eV). A barrier joins r²SCAN's Fermi level to the bulk's HSE06 band edges through the electrostatic potential in that middle, with spin–orbit coupling in the valence edge. It is the named face's, and the interface energy is the mean of that face's and the opposite one's. The interface energy is against the bulk semiconductor and the strained contact, whose strain energy is the learned potential's, at the chemical potentials given, which are in the middle of any range that is left free, and against the pure element for any added atoms. That with no reservoir has each cell at the potentials that favour it least, of those that the two crystals allow. A relaxation has settled once its forces are under 0.12 eV/Å and the next step promises under 0.03 eV, or once they are under 0.35 eV/Å and two steps have gained under 0.03 eV.", "check_against_measurements": {"summary": "This method failed its comparison with measurements on such contacts. Against 8 published barriers of cleanly laid or reacted contacts on bare 6H-SiC, it was 0.39 eV off (root mean square), and 0.18 eV too high on average. Seven more, on oxygen-covered 3C-SiC, were 0.71 eV too low. Over all 15, the difference between two contacts was 0.51 eV off, which is worse than the 0.41 eV of predicting none, and had the right sign in only 12 of 23 pairs that differ by 0.2 eV or more. Most compounds, and interface energies, are unchecked. The calculated gaps are 0.11 to 0.14 eV under the measured ones in Hara's thesis (Kyoto University). So these values are this method's, and aren't known to be a real contact's.", "properties": {}}, "notes": ["on this polar face the barrier is rough, as the potential's slope in the semiconductor's middle is followed in a straight line to the face", "every interface is clean and at 0 K; the search lets the outer 3 to 4 Å of each crystal mix, which for a reactive metal can take up most or all of the contact, as that may be only 11 Å thick", "the search is short and can miss the lowest arrangement, and the barriers have no image lowering or band bending", "the k-mesh is shifted to leave out the zone's centre, so states at a band's very edge aren't sampled; a negative barrier means that the Fermi level lies in the band, and its size is rough", "VASP supplied the band edges' small steps from the k-mesh to the true extrema, and the spin–orbit shift", "the search could add or remove outer atoms, so the element that meets the contact needn't be the one that usually ends this face"], "electron_barrier_eV": 1.13, "hole_barrier_eV": 1.78, "hse06_band_gap_eV": 2.91, "interface_energy_J_per_m2": 1.64, "interface_energy_with_no_reservoir_J_per_m2": 2.02, "values_are": "means over the cells", "cells_without_a_result": 0, "barrier_standard_error_eV": 0.16, "barrier_standard_error_is": "from the 0.27 eV by which such a contact's cells usually scatter", "chemical_potentials_against_the_elements_eV": {"Si": -0.36, "C": -0.36, "Ta": -0.48, "Ni": -0.24}, "cells": [{"contact_face": "(110)", "contact_strains_percent": [3.8, 2.1], "area_angstrom2": 73.8, "formula": "C72Ni56Si80Ta28", "electron_barrier_eV": 1.3, "hole_barrier_eV": 1.61, "interface_energy_J_per_m2": 1.69, "rough_electron_barrier_at_the_opposite_face_eV": 1.34, "k_mesh": [4, 4, 1], "largest_force_eV_per_angstrom": 0.054, "relaxation_settled": true, "thickest_mixed_layer_angstrom": 0.0, "contact_atoms": 84, "contact_atoms_over_3.6_angstrom_from_the_semiconductors": 60, "structure_from_the_learned_potential": {"lattice_angstrom": [[9.23, 0.0, 0.0], [4.615, 7.993, 0.0], [-2.458, 0.6, 37.145]], "species": ["Ni", "Ta", "Ni", "Ni", "Ta", "Ta", "Ta", "Ni", "Ni", "Ni", "Ni", "Ni", "Ni", "Ta", "Ni", "Ta", "Ta", "Ni", "Ni", "Ni", "Ta", "Ni", "Ni", "Ni", "Si", "Si", "Si", "Si", "Si", "Si", "Si", "Si", "Si", "C", "C", "C", "C", "C", "C", "C", "C", "C", "Si", "Si", "Si", "Si", "Si", "Si", "Si", "Si", "Si", "C", "C", "C", "C", "C", "C", "C", "C", "C", "Si", "Si", "Si", "Si", "Si", "Si", "Si", "Si", "Si", "C", "C", "C", "C", "C", "C", "C", "C", "C", "Si", "Si", "Si", "Si", "Si", "Si", "Si", "Si", "Si", "C", "C", "C", "C", "C", "C", "C", "C", "C", "Si", "Si", "Si", "Si", "Si", "Si", "Si", "Si", "Si", "C", "C", "C", "C", "C", "C", "C", "C", "C", "Si", "Si", "Si", "Si", "Si", "Si", "Si", "Si", "Si", "C", "C", "C", "C", "C", "C", "C", "C", "C", "Si", "Si", "Si", "Si", "Si", "Si", "Si", "Si", "Si", "C", "C", "C", "C", "C", "C", "C", "C", "C", "Si", "Si", "Si", "Si", "Si", "Si", "Si", "Si", "Si", "C", "C", "C", "C", "C", "C", "C", "C", "C", "Si", "Si", "Si", "Si", "Si", "Si", "Si", "Si", "Ta", "Ta", "Ni", "Ta", "Ni", "Ta", "Ni", "Ni", "Ni", "Ni", "Ni", "Ni", "Ni", "Ta", "Ni", "Ni", "Ni", "Ni", "Ni", "Ni", "Ni", "Ta", "Ta", "Ta", "Ta", "Ta", "Ta", "Ta", "Ni", "Ni", "Ni", "Ni", "Ni", "Ni", "Ni", "Ni", "Ta", "Ta", "Ta", "Ta", "Ni", "Ni", "Ni", "Ni", "Ni", "Ni", "Ni", "Ni", "Ta", "Ta", "Ta", "Ta", "Ni", "Ni", "Ni", "Ni", "Ni", "Ni", "Ni", "Ni"], "cartesian_positions_angstrom": [[9.704, 3.173, -14.865], [0.329, 0.48, -14.857], [5.12, 3.128, -14.853], [5.088, 5.88, -14.892], [7.276, 4.53, -14.768], [4.954, 0.514, -14.764], [11.832, 4.52, -14.767], [7.393, 1.86, -14.764], [9.697, 5.846, -14.798], [2.783, 1.853, -14.739], [7.386, 7.163, -14.728], [11.972, 7.18, -14.714], [9.269, 1.878, -12.797], [4.737, 4.509, -12.818], [9.182, 7.086, -12.692], [9.331, 4.42, -12.656], [2.339, 0.545, -12.612], [6.956, 3.199, -12.596], [4.672, 7.132, -12.661], [2.391, 3.191, -12.567], [7.141, 0.58, -12.583], [11.561, 5.863, -12.535], [6.948, 5.826, -12.497], [4.686, 1.858, -12.549], [9.239, 1.788, -10.557], [7.605, 4.465, -10.425], [9.224, 7.11, -10.436], [6.072, 1.842, -10.423], [10.856, 4.468, -10.416], [6.128, 7.029, -10.427], [3.153, 1.838, -10.408], [12.325, 7.02, -10.427], [4.614, 4.444, -10.27], [9.23, 3.579, -9.887], [7.677, 0.884, -9.907], [1.553, 0.883, -9.89], [7.685, 6.218, -9.729], [4.617, 0.886, -9.713], [10.769, 6.221, -9.732], [6.153, 3.554, -9.675], [4.611, 6.224, -9.681], [3.079, 3.557, -9.677], [9.231, 3.568, -7.932], [7.684, 0.888, -7.943], [1.547, 0.886, -7.934], [7.687, 6.218, -7.857], [4.616, 0.89, -7.85], [10.771, 6.219, -7.858], [6.155, 3.554, -7.822], [3.076, 3.555, -7.821], [4.615, 6.221, -7.826], [7.71, 2.657, -7.281], [10.752, 2.658, -7.28], [9.229, 0.022, -7.284], [9.23, 5.326, -7.253], [6.165, 0.007, -7.254], [3.068, 0.006, -7.252], [6.155, 5.332, -7.218], [4.615, 2.662, -7.216], [12.304, 5.334, -7.219], [0.001, 0.012, -5.368], [1.531, 2.66, -5.366], [3.075, 5.332, -5.336], [3.072, 0.003, -5.354], [4.616, 2.663, -5.336], [6.157, 5.332, -5.336], [6.161, 0.003, -5.355], [7.702, 2.66, -5.366], [9.231, 5.325, -5.355], [7.695, 0.89, -4.723], [9.231, 3.55, -4.723], [10.765, 6.219, -4.718], [1.536, 0.89, -4.723], [3.071, 3.55, -4.718], [4.616, 6.226, -4.719], [4.616, 0.885, -4.718], [6.161, 3.55, -4.718], [7.696, 6.22, -4.717], [7.692, 0.888, -2.831], [9.23, 3.553, -2.831], [10.768, 6.217, -2.831], [1.538, 0.888, -2.831], [3.077, 3.553, -2.831], [4.615, 6.217, -2.831], [4.615, 0.888, -2.831], [6.153, 3.553, -2.831], [7.692, 6.217, -2.831], [6.153, 1.776, -2.204], [7.692, 4.441, -2.204], [9.23, 7.105, -2.204], [9.23, 1.776, -2.204], [10.768, 4.441, -2.204], [12.307, 7.105, -2.204], [3.077, 1.776, -2.204], [4.615, 4.441, -2.204], [6.153, 7.105, -2.204], [6.153, 1.776, -0.317], [7.692, 4.441, -0.317], [9.23, 7.105, -0.317], [9.23, 1.776, -0.317], [10.768, 4.441, -0.317], [12.307, 7.105, -0.317], [3.077, 1.776, -0.317], [4.615, 4.441, -0.317], [6.153, 7.105, -0.317], [0.0, 0.0, 0.307], [1.538, 2.664, 0.307], [3.077, 5.329, 0.307], [3.077, 0.0, 0.307], [4.615, 2.664, 0.307], [6.153, 5.329, 0.307], [6.153, 0.0, 0.307], [7.692, 2.664, 0.307], [9.23, 5.329, 0.307], [0.0, 0.0, 2.2], [1.538, 2.664, 2.2], [3.077, 5.329, 2.2], [3.077, 0.0, 2.2], [4.615, 2.664, 2.2], [6.153, 5.329, 2.2], [6.153, 0.0, 2.2], [7.692, 2.664, 2.2], [9.23, 5.329, 2.2], [6.153, 1.776, 2.831], [7.692, 4.441, 2.831], [9.23, 7.105, 2.831], [9.23, 1.776, 2.831], [10.768, 4.441, 2.831], [12.307, 7.105, 2.831], [3.077, 1.776, 2.831], [4.615, 4.441, 2.831], [6.153, 7.105, 2.831], [6.155, 1.773, 4.727], [7.69, 4.452, 4.723], [9.226, 7.101, 4.728], [9.228, 1.773, 4.716], [10.774, 4.443, 4.699], [12.307, 7.106, 4.715], [3.075, 1.768, 4.719], [4.623, 4.433, 4.709], [6.15, 7.098, 4.724], [7.692, 0.892, 5.373], [9.23, 3.558, 5.315], [10.774, 6.215, 5.329], [1.531, 0.876, 5.354], [3.083, 3.552, 5.31], [4.61, 6.204, 5.331], [4.614, 0.879, 5.365], [6.168, 3.548, 5.366], [7.684, 6.229, 5.401], [9.24, 3.57, 7.181], [3.082, 3.582, 7.183], [4.564, 6.164, 7.21], [10.803, 6.186, 7.209], [1.513, 0.878, 7.242], [6.184, 3.541, 7.264], [4.616, 0.881, 7.26], [7.695, 0.889, 7.275], [7.676, 6.24, 7.329], [1.548, 2.676, 7.751], [4.618, 2.67, 7.804], [9.245, 5.343, 7.818], [4.594, 7.935, 7.844], [10.771, 7.962, 7.855], [6.123, 5.315, 7.873], [12.29, 5.296, 7.897], [7.748, 2.677, 7.921], [3.054, 0.053, 7.947], [10.831, 2.877, 9.614], [4.343, 2.82, 9.645], [13.566, 7.53, 9.673], [9.504, 5.147, 9.682], [10.914, 7.544, 9.696], [5.696, 5.219, 9.705], [8.233, 2.922, 9.783], [3.007, 0.594, 9.803], [12.223, 5.19, 10.298], [9.787, 1.241, 11.439], [5.267, 3.77, 11.452], [5.151, 1.087, 11.502], [9.903, 6.446, 11.5], [7.554, 5.03, 11.544], [5.35, 6.535, 11.493], [12.207, 7.811, 11.537], [2.934, 2.508, 11.516], [10.081, 3.899, 11.664], [7.61, 7.647, 11.732], [7.425, 2.425, 11.739], [4.684, 7.812, 13.584], [4.672, 5.132, 13.556], [11.609, 6.438, 13.576], [4.662, 2.446, 13.604], [9.264, 2.488, 13.659], [9.293, 7.759, 13.668], [2.397, 3.774, 13.647], [6.867, 3.787, 13.706], [6.88, 6.433, 13.71], [9.407, 5.132, 13.738], [2.485, 1.124, 13.715], [7.111, 1.07, 13.757], [4.89, 1.134, 15.836], [7.191, 5.112, 15.835], [9.518, 1.109, 15.828], [11.824, 5.11, 15.795], [5.012, 6.447, 15.773], [2.697, 2.456, 15.831], [9.651, 6.464, 15.882], [7.34, 2.453, 15.855], [4.997, 3.791, 15.779], [7.34, 7.776, 15.851], [9.636, 3.775, 15.877], [11.945, 7.745, 15.841], [2.444, 1.12, 18.01], [4.746, 5.114, 17.988], [7.064, 1.109, 17.997], [9.362, 5.113, 18.027], [11.648, 6.422, 17.978], [9.347, 2.435, 18.029], [7.032, 6.444, 18.008], [4.745, 2.457, 18.007], [2.422, 3.782, 17.989], [4.737, 7.769, 17.998], [7.042, 3.793, 18.007], [9.346, 7.79, 18.034], [9.27, 1.104, 20.204], [11.56, 5.098, 20.169], [4.634, 1.121, 20.206], [6.94, 5.121, 20.167], [9.147, 6.447, 20.229], [6.836, 2.44, 20.154], [4.531, 6.447, 20.21], [2.213, 2.434, 20.172], [9.143, 3.776, 20.226], [11.436, 7.774, 20.122], [4.54, 3.788, 20.211], [6.853, 7.782, 20.193]]}, "structure_relaxed_in_r2scan": {"lattice_angstrom": [[9.23, 0.0, 0.0], [4.615, 7.993, 0.0], [-2.374, 0.636, 37.14]], "species": ["Ni", "Ta", "Ni", "Ni", "Ta", "Ta", "Ta", "Ni", "Ni", "Ni", "Ni", "Ni", "Ni", "Ta", "Ni", "Ta", "Ta", "Ni", "Ni", "Ni", "Ta", "Ni", "Ni", "Ni", "Si", "Si", "Si", "Si", "Si", "Si", "Si", "Si", "Si", "C", "C", "C", "C", "C", "C", "C", "C", "C", "Si", "Si", "Si", "Si", "Si", "Si", "Si", "Si", "Si", "C", "C", "C", "C", "C", "C", "C", "C", "C", "Si", "Si", "Si", "Si", "Si", "Si", "Si", "Si", "Si", "C", "C", "C", "C", "C", "C", "C", "C", "C", "Si", "Si", "Si", "Si", "Si", "Si", "Si", "Si", "Si", "C", "C", "C", "C", "C", "C", "C", "C", "C", "Si", "Si", "Si", "Si", "Si", "Si", "Si", "Si", "Si", "C", "C", "C", "C", "C", "C", "C", "C", "C", "Si", "Si", "Si", "Si", "Si", "Si", "Si", "Si", "Si", "C", "C", "C", "C", "C", "C", "C", "C", "C", "Si", "Si", "Si", "Si", "Si", "Si", "Si", "Si", "Si", "C", "C", "C", "C", "C", "C", "C", "C", "C", "Si", "Si", "Si", "Si", "Si", "Si", "Si", "Si", "Si", "C", "C", "C", "C", "C", "C", "C", "C", "C", "Si", "Si", "Si", "Si", "Si", "Si", "Si", "Si", "Ta", "Ta", "Ni", "Ta", "Ni", "Ta", "Ni", "Ni", "Ni", "Ni", "Ni", "Ni", "Ni", "Ta", "Ni", "Ni", "Ni", "Ni", "Ni", "Ni", "Ni", "Ta", "Ta", "Ta", "Ta", "Ta", "Ta", "Ta", "Ni", "Ni", "Ni", "Ni", "Ni", "Ni", "Ni", "Ni", "Ta", "Ta", "Ta", "Ta", "Ni", "Ni", "Ni", "Ni", "Ni", "Ni", "Ni", "Ni", "Ta", "Ta", "Ta", "Ta", "Ni", "Ni", "Ni", "Ni", "Ni", "Ni", "Ni", "Ni"], "cartesian_positions_angstrom": [[9.669, 3.155, -14.864], [0.3, 0.435, -14.87], [5.076, 3.119, -14.846], [5.019, 5.826, -14.906], [7.251, 4.504, -14.818], [4.936, 0.496, -14.775], [11.812, 4.483, -14.786], [7.368, 1.807, -14.765], [9.664, 5.785, -14.779], [2.754, 1.808, -14.741], [7.358, 7.142, -14.74], [11.931, 7.154, -14.693], [9.31, 1.842, -12.812], [4.807, 4.513, -12.799], [9.255, 7.094, -12.701], [9.359, 4.39, -12.668], [2.382, 0.507, -12.622], [7.024, 3.191, -12.646], [4.735, 7.112, -12.684], [2.411, 3.155, -12.618], [7.147, 0.548, -12.581], [11.616, 5.809, -12.533], [7.027, 5.781, -12.502], [4.723, 1.85, -12.562], [9.234, 1.799, -10.572], [7.596, 4.483, -10.44], [9.218, 7.105, -10.434], [6.069, 1.853, -10.43], [10.869, 4.484, -10.414], [6.127, 7.02, -10.43], [3.152, 1.853, -10.414], [12.328, 7.008, -10.425], [4.607, 4.443, -10.287], [9.228, 3.596, -9.904], [7.669, 0.885, -9.921], [1.555, 0.884, -9.9], [7.681, 6.223, -9.711], [4.613, 0.891, -9.715], [10.766, 6.226, -9.715], [6.154, 3.56, -9.676], [4.613, 6.223, -9.674], [3.076, 3.561, -9.668], [9.23, 3.578, -7.935], [7.679, 0.887, -7.944], [1.55, 0.886, -7.936], [7.682, 6.22, -7.849], [4.614, 0.894, -7.852], [10.771, 6.222, -7.85], [6.156, 3.558, -7.826], [3.074, 3.558, -7.82], [4.615, 6.225, -7.824], [7.709, 2.659, -7.284], [10.749, 2.66, -7.279], [9.228, 0.026, -7.281], [9.228, 5.329, -7.245], [6.162, 0.011, -7.249], [3.068, 0.009, -7.246], [6.152, 5.334, -7.208], [4.615, 2.666, -7.214], [12.303, 5.336, -7.212], [-0.002, 0.015, -5.367], [1.527, 2.662, -5.366], [3.074, 5.333, -5.335], [3.071, 0.006, -5.352], [4.615, 2.665, -5.336], [6.153, 5.332, -5.334], [6.159, 0.006, -5.354], [7.701, 2.661, -5.368], [9.229, 5.327, -5.352], [7.694, 0.892, -4.723], [9.229, 3.552, -4.723], [10.765, 6.222, -4.717], [1.535, 0.892, -4.723], [3.069, 3.551, -4.718], [4.614, 6.228, -4.718], [4.615, 0.887, -4.717], [6.16, 3.55, -4.718], [7.694, 6.221, -4.716], [7.692, 0.888, -2.831], [9.23, 3.553, -2.831], [10.768, 6.217, -2.831], [1.538, 0.888, -2.831], [3.077, 3.553, -2.831], [4.615, 6.217, -2.831], [4.615, 0.888, -2.831], [6.153, 3.553, -2.831], [7.692, 6.217, -2.831], [6.153, 1.776, -2.204], [7.692, 4.441, -2.204], [9.23, 7.105, -2.204], [9.23, 1.776, -2.204], [10.768, 4.441, -2.204], [12.307, 7.105, -2.204], [3.077, 1.776, -2.204], [4.615, 4.441, -2.204], [6.153, 7.105, -2.204], [6.153, 1.776, -0.317], [7.692, 4.441, -0.317], [9.23, 7.105, -0.317], [9.23, 1.776, -0.317], [10.768, 4.441, -0.317], [12.307, 7.105, -0.317], [3.077, 1.776, -0.317], [4.615, 4.441, -0.317], [6.153, 7.105, -0.317], [0.0, 0.0, 0.307], [1.538, 2.664, 0.307], [3.077, 5.329, 0.307], [3.077, 0.0, 0.307], [4.615, 2.664, 0.307], [6.153, 5.329, 0.307], [6.153, 0.0, 0.307], [7.692, 2.664, 0.307], [9.23, 5.329, 0.307], [0.0, 0.0, 2.2], [1.538, 2.664, 2.2], [3.077, 5.329, 2.2], [3.077, 0.0, 2.2], [4.615, 2.664, 2.2], [6.153, 5.329, 2.2], [6.153, 0.0, 2.2], [7.692, 2.664, 2.2], [9.23, 5.329, 2.2], [6.153, 1.776, 2.831], [7.692, 4.441, 2.831], [9.23, 7.105, 2.831], [9.23, 1.776, 2.831], [10.768, 4.441, 2.831], [12.307, 7.105, 2.831], [3.077, 1.776, 2.831], [4.615, 4.441, 2.831], [6.153, 7.105, 2.831], [6.151, 1.773, 4.73], [7.686, 4.454, 4.726], [9.224, 7.103, 4.732], [9.224, 1.774, 4.717], [10.774, 4.444, 4.7], [12.305, 7.104, 4.716], [3.073, 1.77, 4.724], [4.619, 4.434, 4.71], [6.149, 7.101, 4.726], [7.688, 0.891, 5.368], [9.227, 3.56, 5.31], [10.771, 6.213, 5.328], [1.527, 0.88, 5.354], [3.079, 3.554, 5.312], [4.608, 6.204, 5.328], [4.609, 0.881, 5.371], [6.162, 3.548, 5.361], [7.682, 6.232, 5.401], [9.236, 3.57, 7.17], [3.08, 3.586, 7.187], [4.565, 6.167, 7.209], [10.804, 6.189, 7.211], [1.508, 0.884, 7.245], [6.177, 3.546, 7.259], [4.611, 0.884, 7.274], [7.695, 0.883, 7.271], [7.674, 6.238, 7.334], [1.543, 2.683, 7.757], [4.61, 2.675, 7.81], [9.247, 5.342, 7.823], [4.593, 7.933, 7.842], [10.769, 7.961, 7.86], [6.117, 5.316, 7.869], [12.293, 5.303, 7.906], [7.742, 2.677, 7.914], [3.044, 0.059, 7.967], [10.798, 2.872, 9.616], [4.369, 2.842, 9.646], [13.623, 7.578, 9.677], [9.522, 5.137, 9.671], [10.893, 7.598, 9.698], [5.76, 5.225, 9.709], [8.228, 2.935, 9.768], [2.941, 0.573, 9.826], [12.242, 5.211, 10.31], [9.779, 1.266, 11.431], [5.261, 3.773, 11.448], [5.154, 1.103, 11.513], [9.878, 6.456, 11.441], [7.571, 5.004, 11.528], [5.352, 6.536, 11.488], [12.209, 7.797, 11.493], [2.93, 2.516, 11.461], [10.168, 3.966, 11.665], [7.643, 7.595, 11.731], [7.37, 2.411, 11.7], [4.723, 7.803, 13.557], [4.66, 5.133, 13.53], [11.611, 6.424, 13.501], [4.654, 2.462, 13.571], [9.258, 2.516, 13.634], [9.321, 7.762, 13.654], [2.414, 3.769, 13.631], [6.842, 3.764, 13.672], [6.872, 6.418, 13.694], [9.388, 5.138, 13.719], [2.489, 1.121, 13.668], [7.139, 1.044, 13.712], [4.85, 1.147, 15.803], [7.144, 5.111, 15.806], [9.483, 1.109, 15.792], [11.777, 5.118, 15.76], [4.942, 6.44, 15.743], [2.617, 2.445, 15.799], [9.579, 6.462, 15.868], [7.284, 2.452, 15.832], [4.941, 3.793, 15.76], [7.282, 7.775, 15.822], [9.571, 3.782, 15.858], [11.861, 7.745, 15.813], [2.427, 1.114, 17.985], [4.731, 5.118, 17.956], [7.044, 1.113, 17.968], [9.347, 5.111, 18.003], [11.608, 6.421, 17.968], [9.295, 2.433, 17.999], [6.992, 6.448, 17.987], [4.696, 2.454, 17.992], [2.379, 3.781, 17.958], [4.685, 7.778, 17.967], [6.992, 3.797, 17.986], [9.297, 7.799, 18.0], [9.35, 1.108, 20.17], [11.642, 5.092, 20.139], [4.718, 1.118, 20.179], [7.023, 5.123, 20.141], [9.285, 6.454, 20.205], [6.958, 2.44, 20.141], [4.643, 6.449, 20.166], [2.342, 2.436, 20.151], [9.276, 3.78, 20.2], [11.584, 7.78, 20.095], [4.661, 3.791, 20.183], [6.975, 7.781, 20.196]]}}, {"contact_face": "(101)", "contact_strains_percent": [4.4, -5.3], "area_angstrom2": 65.6, "formula": "C64Ni47Si71Ta20", "electron_barrier_eV": 1.17, "hole_barrier_eV": 1.74, "interface_energy_J_per_m2": 1.6, "rough_electron_barrier_at_the_opposite_face_eV": 1.3, "k_mesh": [4, 4, 1], "largest_force_eV_per_angstrom": 0.07, "relaxation_settled": true, "thickest_mixed_layer_angstrom": 0.1, "contact_atoms": 67, "contact_atoms_over_3.6_angstrom_from_the_semiconductors": 39, "structure_from_the_learned_potential": {"lattice_angstrom": [[6.153, 0.0, 0.0], [0.0, 10.658, 0.0], [1.151, -1.395, 34.769]], "species": ["Ni", "Ni", "Ni", "Ni", "Ni", "Ta", "Ta", "Ta", "Ta", "Ta", "Ni", "Ni", "Ni", "Ni", "Ni", "Ni", "Ni", "Ni", "Si", "Si", "Si", "Si", "Si", "Si", "Si", "Si", "C", "C", "C", "C", "C", "C", "C", "C", "Si", "Si", "Si", "Si", "Si", "Si", "Si", "Si", "C", "C", "C", "C", "C", "C", "C", "C", "Si", "Si", "Si", "Si", "Si", "Si", "Si", "Si", "C", "C", "C", "C", "C", "C", "C", "C", "Si", "Si", "Si", "Si", "Si", "Si", "Si", "Si", "C", "C", "C", "C", "C", "C", "C", "C", "Si", "Si", "Si", "Si", "Si", "Si", "Si", "Si", "C", "C", "C", "C", "C", "C", "C", "C", "Si", "Si", "Si", "Si", "Si", "Si", "Si", "Si", "C", "C", "C", "C", "C", "C", "C", "C", "Si", "Si", "Si", "Si", "Si", "Si", "Si", "Si", "C", "C", "C", "C", "C", "C", "C", "C", "Si", "Si", "Si", "Si", "Si", "Si", "Si", "Si", "C", "C", "C", "C", "C", "C", "C", "C", "Si", "Si", "Si", "Si", "Si", "Si", "Ni", "Si", "Ni", "Ni", "Ni", "Ni", "Ni", "Ni", "Ni", "Ni", "Ta", "Ta", "Ta", "Ta", "Ta", "Ni", "Ni", "Ni", "Ni", "Ni", "Ni", "Ni", "Ni", "Ni", "Ni", "Ta", "Ta", "Ta", "Ta", "Ta", "Ni", "Ni", "Ni", "Ni", "Ni", "Ni", "Ni", "Ni", "Ni", "Ni", "Ta", "Ta", "Ta", "Ta", "Ta", "Ni", "Ni", "Ni", "Ni", "Ni"], "cartesian_positions_angstrom": [[3.441, 7.832, -14.867], [0.876, 9.843, -14.546], [5.916, 5.529, -14.618], [4.727, 1.284, -14.556], [2.107, 3.51, -14.483], [4.716, 9.592, -13.591], [2.441, 1.286, -13.554], [3.642, 5.376, -13.575], [1.227, 7.464, -13.582], [5.865, 3.143, -13.308], [1.316, 4.945, -12.714], [2.312, 9.669, -12.572], [0.339, 0.628, -12.611], [3.579, 7.606, -12.488], [5.608, 6.382, -12.337], [3.212, 3.438, -12.05], [4.282, 1.056, -11.981], [0.052, 8.807, -11.812], [1.521, 4.482, -10.488], [4.632, 4.449, -10.491], [0.003, 1.748, -10.493], [4.56, 9.766, -10.45], [1.565, 9.801, -10.37], [3.099, 7.115, -10.376], [3.004, 1.785, -10.338], [0.03, 7.082, -10.287], [0.004, 3.542, -9.85], [3.058, 3.581, -9.8], [4.598, 0.893, -9.786], [1.508, 0.897, -9.728], [4.624, 6.192, -9.734], [3.077, 8.886, -9.717], [6.145, 8.904, -9.729], [1.576, 6.217, -9.727], [0.002, 3.551, -7.922], [3.076, 3.566, -7.896], [4.608, 0.892, -7.886], [1.526, 0.894, -7.851], [6.149, 8.891, -7.856], [4.621, 6.205, -7.85], [3.08, 8.884, -7.843], [1.554, 6.214, -7.85], [4.615, 2.671, -7.282], [1.537, 2.676, -7.267], [0.01, 5.316, -7.255], [3.075, 0.009, -7.244], [6.141, 0.007, -7.244], [4.619, 7.989, -7.238], [1.536, 7.996, -7.239], [3.084, 5.324, -7.237], [6.158, 5.323, -5.354], [1.538, 7.995, -5.345], [-0.004, 0.004, -5.347], [1.538, 2.671, -5.361], [3.08, 5.326, -5.345], [4.618, 7.992, -5.344], [3.078, 10.663, -5.348], [4.616, 2.668, -5.368], [4.62, 6.214, -4.719], [6.153, 8.884, -4.716], [4.614, 0.894, -4.721], [6.153, 3.55, -4.724], [1.539, 6.216, -4.72], [3.078, 8.884, -4.719], [1.536, 0.893, -4.724], [3.079, 3.55, -4.723], [4.615, 6.217, -2.831], [6.153, 8.882, -2.831], [4.615, 0.888, -2.831], [6.153, 3.553, -2.831], [1.538, 6.217, -2.831], [3.077, 8.882, -2.831], [1.538, 0.888, -2.831], [3.077, 3.553, -2.831], [3.077, 7.105, -2.204], [4.615, 9.77, -2.204], [3.077, 1.776, -2.204], [4.615, 4.441, -2.204], [6.153, 7.105, -2.204], [1.538, 9.77, -2.204], [6.153, 1.776, -2.204], [1.538, 4.441, -2.204], [3.077, 7.105, -0.317], [4.615, 9.77, -0.317], [3.077, 1.776, -0.317], [4.615, 4.441, -0.317], [6.153, 7.105, -0.317], [1.538, 9.77, -0.317], [6.153, 1.776, -0.317], [1.538, 4.441, -0.317], [6.153, 5.329, 0.307], [1.538, 7.993, 0.307], [0.0, 0.0, 0.307], [1.538, 2.664, 0.307], [3.077, 5.329, 0.307], [4.615, 7.993, 0.307], [3.077, 10.658, 0.307], [4.615, 2.664, 0.307], [6.153, 5.329, 2.2], [1.538, 7.993, 2.2], [0.0, 0.0, 2.2], [1.538, 2.664, 2.2], [3.077, 5.329, 2.2], [4.615, 7.993, 2.2], [3.077, 10.658, 2.2], [4.615, 2.664, 2.2], [3.077, 7.105, 2.831], [4.615, 9.77, 2.831], [3.077, 1.776, 2.831], [4.615, 4.441, 2.831], [6.153, 7.105, 2.831], [1.538, 9.77, 2.831], [6.153, 1.776, 2.831], [1.538, 4.441, 2.831], [3.083, 7.11, 4.729], [4.609, 9.759, 4.722], [3.076, 1.776, 4.71], [4.612, 4.456, 4.731], [6.157, 7.101, 4.732], [1.537, 9.765, 4.713], [6.145, 1.77, 4.698], [1.546, 4.433, 4.715], [4.611, 6.239, 5.408], [6.157, 8.874, 5.346], [4.608, 0.88, 5.326], [6.149, 3.549, 5.318], [1.557, 6.205, 5.348], [3.065, 8.877, 5.382], [1.533, 0.888, 5.299], [3.085, 3.552, 5.368], [-0.001, 3.532, 7.183], [1.494, 0.884, 7.165], [1.569, 6.188, 7.229], [4.624, 0.85, 7.206], [0.009, 8.907, 7.236], [3.093, 3.526, 7.266], [3.044, 8.89, 7.294], [4.618, 6.261, 7.335], [0.019, 5.305, 7.785], [1.525, 2.655, 7.795], [0.004, 0.004, 7.823], [3.035, 0.036, 7.817], [4.645, 2.622, 7.838], [1.505, 7.942, 7.887], [4.623, 8.098, 7.957], [3.1, 5.296, 7.952], [0.176, 5.38, 9.622], [1.311, 2.353, 9.65], [2.671, 0.257, 9.664], [4.926, 2.256, 9.678], [1.223, 7.612, 9.779], [4.785, 9.014, 9.758], [0.224, 0.337, 9.84], [3.166, 5.07, 9.884], [4.906, 6.895, 10.543], [2.68, 8.945, 10.776], [3.132, 2.321, 10.973], [1.333, 4.119, 10.988], [4.986, 4.315, 11.051], [4.328, 0.144, 11.254], [0.247, 8.926, 11.34], [2.714, 6.54, 11.55], [5.663, 2.134, 12.268], [1.846, 0.11, 12.314], [0.417, 6.348, 12.342], [4.249, 8.483, 12.562], [3.074, 4.135, 12.694], [1.844, 8.382, 13.231], [5.715, 10.39, 13.361], [3.437, 1.714, 13.404], [4.438, 6.019, 13.554], [0.618, 4.08, 13.403], [3.4, 10.066, 14.391], [5.898, 7.886, 14.422], [4.691, 3.588, 14.568], [1.003, 1.619, 14.242], [2.06, 6.015, 14.221], [6.078, 5.531, 15.42], [2.319, 3.438, 15.373], [1.128, 9.833, 15.309], [3.554, 7.709, 15.355], [4.912, 1.237, 15.359], [1.304, 7.417, 16.366], [3.723, 5.351, 16.225], [2.553, 1.074, 16.245], [5.03, 9.498, 16.364], [0.156, 3.042, 16.449], [2.696, 9.366, 17.249], [5.191, 7.114, 17.358], [3.966, 2.919, 17.224], [0.356, 0.647, 17.351], [1.556, 4.932, 17.379], [5.403, 4.701, 18.254], [1.736, 2.535, 18.343], [0.469, 8.966, 18.294], [2.904, 6.911, 18.228], [4.185, 0.524, 18.248], [0.744, 6.534, 19.257], [3.174, 4.456, 19.287], [1.955, 0.18, 19.329], [4.266, 8.862, 19.24], [5.599, 2.293, 19.333]]}, "structure_relaxed_in_r2scan": {"lattice_angstrom": [[6.153, 0.0, 0.0], [0.0, 10.658, 0.0], [1.186, -1.423, 34.789]], "species": ["Ni", "Ni", "Ni", "Ni", "Ni", "Ta", "Ta", "Ta", "Ta", "Ta", "Ni", "Ni", "Ni", "Ni", "Ni", "Ni", "Ni", "Ni", "Si", "Si", "Si", "Si", "Si", "Si", "Si", "Si", "C", "C", "C", "C", "C", "C", "C", "C", "Si", "Si", "Si", "Si", "Si", "Si", "Si", "Si", "C", "C", "C", "C", "C", "C", "C", "C", "Si", "Si", "Si", "Si", "Si", "Si", "Si", "Si", "C", "C", "C", "C", "C", "C", "C", "C", "Si", "Si", "Si", "Si", "Si", "Si", "Si", "Si", "C", "C", "C", "C", "C", "C", "C", "C", "Si", "Si", "Si", "Si", "Si", "Si", "Si", "Si", "C", "C", "C", "C", "C", "C", "C", "C", "Si", "Si", "Si", "Si", "Si", "Si", "Si", "Si", "C", "C", "C", "C", "C", "C", "C", "C", "Si", "Si", "Si", "Si", "Si", "Si", "Si", "Si", "C", "C", "C", "C", "C", "C", "C", "C", "Si", "Si", "Si", "Si", "Si", "Si", "Si", "Si", "C", "C", "C", "C", "C", "C", "C", "C", "Si", "Si", "Si", "Si", "Si", "Si", "Ni", "Si", "Ni", "Ni", "Ni", "Ni", "Ni", "Ni", "Ni", "Ni", "Ta", "Ta", "Ta", "Ta", "Ta", "Ni", "Ni", "Ni", "Ni", "Ni", "Ni", "Ni", "Ni", "Ni", "Ni", "Ta", "Ta", "Ta", "Ta", "Ta", "Ni", "Ni", "Ni", "Ni", "Ni", "Ni", "Ni", "Ni", "Ni", "Ni", "Ta", "Ta", "Ta", "Ta", "Ta", "Ni", "Ni", "Ni", "Ni", "Ni"], "cartesian_positions_angstrom": [[3.388, 7.922, -14.884], [0.852, 9.925, -14.582], [5.896, 5.547, -14.602], [4.696, 1.338, -14.639], [2.035, 3.643, -14.547], [4.681, 9.667, -13.603], [2.398, 1.389, -13.617], [3.602, 5.441, -13.589], [1.2, 7.529, -13.62], [5.797, 3.204, -13.311], [1.267, 4.999, -12.679], [2.27, 9.782, -12.61], [0.268, 0.757, -12.674], [3.472, 7.645, -12.501], [5.557, 6.567, -12.407], [3.261, 3.534, -12.062], [4.201, 1.141, -12.076], [0.032, 8.909, -11.844], [1.515, 4.468, -10.467], [4.626, 4.421, -10.455], [0.018, 1.707, -10.493], [4.571, 9.762, -10.446], [1.612, 9.779, -10.384], [3.107, 7.081, -10.396], [3.025, 1.758, -10.329], [0.032, 7.071, -10.33], [0.005, 3.51, -9.846], [3.047, 3.552, -9.791], [4.616, 0.873, -9.767], [1.526, 0.868, -9.721], [4.631, 6.17, -9.736], [3.102, 8.856, -9.716], [6.178, 8.885, -9.75], [1.572, 6.206, -9.733], [0.004, 3.53, -7.917], [3.071, 3.548, -7.887], [4.617, 0.873, -7.877], [1.534, 0.873, -7.851], [6.167, 8.877, -7.872], [4.63, 6.188, -7.858], [3.094, 8.866, -7.848], [1.557, 6.205, -7.859], [4.614, 2.655, -7.274], [1.538, 2.654, -7.256], [0.017, 5.3, -7.252], [3.082, -0.011, -7.237], [6.15, -0.013, -7.236], [4.635, 7.972, -7.242], [1.547, 7.983, -7.236], [3.087, 5.31, -7.236], [6.16, 5.314, -5.356], [1.542, 7.986, -5.347], [-0.001, -0.008, -5.346], [1.538, 2.66, -5.356], [3.082, 5.318, -5.347], [4.624, 7.983, -5.349], [3.081, 10.651, -5.347], [4.616, 2.659, -5.364], [4.622, 6.208, -4.719], [6.157, 8.876, -4.714], [4.617, 0.887, -4.719], [6.154, 3.544, -4.721], [1.542, 6.209, -4.719], [3.083, 8.874, -4.718], [1.539, 0.884, -4.72], [3.079, 3.544, -4.721], [4.615, 6.217, -2.831], [6.153, 8.882, -2.831], [4.615, 0.888, -2.831], [6.153, 3.553, -2.831], [1.538, 6.217, -2.831], [3.077, 8.882, -2.831], [1.538, 0.888, -2.831], [3.077, 3.553, -2.831], [3.077, 7.105, -2.204], [4.615, 9.77, -2.204], [3.077, 1.776, -2.204], [4.615, 4.441, -2.204], [6.153, 7.105, -2.204], [1.538, 9.77, -2.204], [6.153, 1.776, -2.204], [1.538, 4.441, -2.204], [3.077, 7.105, -0.317], [4.615, 9.77, -0.317], [3.077, 1.776, -0.317], [4.615, 4.441, -0.317], [6.153, 7.105, -0.317], [1.538, 9.77, -0.317], [6.153, 1.776, -0.317], [1.538, 4.441, -0.317], [6.153, 5.329, 0.307], [1.538, 7.993, 0.307], [0.0, 0.0, 0.307], [1.538, 2.664, 0.307], [3.077, 5.329, 0.307], [4.615, 7.993, 0.307], [3.077, 10.658, 0.307], [4.615, 2.664, 0.307], [6.153, 5.329, 2.2], [1.538, 7.993, 2.2], [0.0, 0.0, 2.2], [1.538, 2.664, 2.2], [3.077, 5.329, 2.2], [4.615, 7.993, 2.2], [3.077, 10.658, 2.2], [4.615, 2.664, 2.2], [3.077, 7.105, 2.831], [4.615, 9.77, 2.831], [3.077, 1.776, 2.831], [4.615, 4.441, 2.831], [6.153, 7.105, 2.831], [1.538, 9.77, 2.831], [6.153, 1.776, 2.831], [1.538, 4.441, 2.831], [3.083, 7.106, 4.731], [4.609, 9.756, 4.726], [3.078, 1.772, 4.708], [4.611, 4.45, 4.733], [6.156, 7.097, 4.736], [1.536, 9.76, 4.714], [6.144, 1.766, 4.697], [1.546, 4.428, 4.717], [4.61, 6.231, 5.412], [6.156, 8.867, 5.349], [4.607, 0.876, 5.325], [6.147, 3.542, 5.318], [1.557, 6.198, 5.347], [3.064, 8.871, 5.385], [1.534, 0.883, 5.29], [3.086, 3.544, 5.368], [0.001, 3.516, 7.183], [1.496, 0.874, 7.151], [1.567, 6.175, 7.225], [4.627, 0.842, 7.207], [0.004, 8.896, 7.244], [3.092, 3.511, 7.269], [3.04, 8.882, 7.303], [4.617, 6.25, 7.35], [0.022, 5.288, 7.793], [1.523, 2.634, 7.785], [0.008, -0.005, 7.807], [3.032, 0.029, 7.821], [4.647, 2.608, 7.856], [1.5, 7.924, 7.897], [4.619, 8.091, 7.978], [3.096, 5.275, 7.96], [0.193, 5.341, 9.618], [1.311, 2.32, 9.627], [2.644, 0.257, 9.654], [4.908, 2.22, 9.688], [1.247, 7.628, 9.777], [4.774, 9.025, 9.778], [0.195, 0.315, 9.825], [3.129, 5.057, 9.881], [5.029, 6.91, 10.515], [2.65, 8.98, 10.796], [3.116, 2.329, 10.938], [1.289, 4.056, 10.978], [4.966, 4.412, 11.109], [4.284, 0.161, 11.269], [0.259, 8.946, 11.35], [2.755, 6.601, 11.461], [5.671, 2.193, 12.263], [1.84, 0.143, 12.321], [0.487, 6.383, 12.334], [4.271, 8.484, 12.539], [3.018, 4.116, 12.679], [1.881, 8.384, 13.239], [5.72, 10.436, 13.328], [3.436, 1.724, 13.389], [4.452, 6.016, 13.433], [0.608, 4.107, 13.423], [3.43, 10.087, 14.357], [5.897, 7.928, 14.369], [4.638, 3.664, 14.524], [0.993, 1.671, 14.265], [2.088, 6.017, 14.259], [6.057, 5.588, 15.402], [2.33, 3.47, 15.398], [1.15, 9.87, 15.277], [3.583, 7.709, 15.354], [4.905, 1.287, 15.345], [1.285, 7.495, 16.299], [3.758, 5.337, 16.295], [2.575, 1.089, 16.214], [5.056, 9.53, 16.3], [0.12, 3.118, 16.391], [2.718, 9.387, 17.221], [5.2, 7.154, 17.376], [3.971, 2.921, 17.275], [0.352, 0.71, 17.306], [1.518, 5.031, 17.308], [5.411, 4.725, 18.281], [1.717, 2.588, 18.313], [0.474, 9.007, 18.28], [2.875, 6.953, 18.217], [4.179, 0.54, 18.232], [0.731, 6.54, 19.297], [3.152, 4.526, 19.219], [1.939, 0.252, 19.289], [4.276, 8.879, 19.247], [5.595, 2.307, 19.316]]}}, {"contact_face": "(110)", "contact_strains_percent": [5.7, 4.0], "area_angstrom2": 57.4, "formula": "C56Ni43Si62Ta21", "electron_barrier_eV": 0.92, "hole_barrier_eV": 1.99, "interface_energy_J_per_m2": 1.62, "rough_electron_barrier_at_the_opposite_face_eV": 1.25, "k_mesh": [4, 4, 1], "largest_force_eV_per_angstrom": 0.071, "relaxation_settled": true, "thickest_mixed_layer_angstrom": 0.2, "contact_atoms": 64, "contact_atoms_over_3.6_angstrom_from_the_semiconductors": 45, "structure_from_the_learned_potential": {"lattice_angstrom": [[6.153, 5.329, 0.0], [-7.692, 2.664, 0.0], [-3.826, -1.911, 36.89]], "species": ["Ta", "Ni", "Ni", "Ni", "Ta", "Ta", "Ni", "Ni", "Ni", "Ni", "Ni", "Ta", "Ni", "Ni", "Ta", "Ta", "Ni", "Ni", "Si", "Si", "Si", "Si", "Si", "Si", "Si", "C", "C", "C", "C", "C", "C", "C", "Si", "Si", "Si", "Si", "Si", "Si", "Si", "C", "C", "C", "C", "C", "C", "C", "Si", "Si", "Si", "Si", "Si", "Si", "Si", "C", "C", "C", "C", "C", "C", "C", "Si", "Si", "Si", "Si", "Si", "Si", "Si", "C", "C", "C", "C", "C", "C", "C", "Si", "Si", "Si", "Si", "Si", "Si", "Si", "C", "C", "C", "C", "C", "C", "C", "Si", "Si", "Si", "Si", "Si", "Si", "Si", "C", "C", "C", "C", "C", "C", "C", "Si", "Si", "Si", "Si", "Si", "Si", "Si", "C", "C", "C", "C", "C", "C", "C", "Si", "Si", "Si", "Si", "Si", "Si", "Si", "C", "C", "C", "C", "C", "C", "C", "Ni", "Si", "Si", "Si", "Si", "Si", "Si", "Ni", "Ni", "Ta", "Ni", "Ni", "Ta", "Ni", "Ni", "Ta", "Ni", "Ni", "Ni", "Ni", "Ni", "Ta", "Ni", "Ta", "Ta", "Ta", "Ta", "Ta", "Ni", "Ni", "Ni", "Ni", "Ni", "Ni", "Ta", "Ta", "Ta", "Ni", "Ni", "Ni", "Ni", "Ni", "Ni", "Ta", "Ta", "Ta", "Ni", "Ni", "Ni", "Ni", "Ni", "Ni"], "cartesian_positions_angstrom": [[5.855, 5.225, -14.797], [3.956, 3.214, -14.776], [-1.28, 5.021, -14.764], [1.83, 1.507, -14.731], [1.148, 4.296, -14.677], [-3.467, 3.332, -14.663], [3.337, 5.906, -14.693], [-0.778, 2.447, -14.666], [0.742, 6.833, -14.626], [4.546, 4.486, -12.758], [0.551, 1.063, -12.649], [2.643, 2.81, -12.641], [-2.575, 4.461, -12.611], [1.943, 5.434, -12.592], [-0.706, 6.2, -12.61], [-1.916, 1.614, -12.578], [-4.713, 2.725, -12.445], [0.008, 3.625, -12.331], [4.61, 4.444, -10.521], [-1.549, 4.402, -10.44], [1.501, 4.475, -10.437], [0.047, 1.786, -10.433], [-4.595, 4.328, -10.368], [0.096, 7.185, -10.354], [-3.184, 1.813, -10.35], [-1.515, 6.232, -9.869], [3.067, 3.533, -9.867], [-1.551, 0.904, -9.853], [-0.002, 3.553, -9.755], [-6.158, 3.572, -9.669], [-3.062, 3.556, -9.681], [1.53, 6.199, -9.668], [3.073, 3.544, -7.919], [-1.528, 6.226, -7.92], [-1.545, 0.896, -7.916], [-0.001, 3.555, -7.869], [-3.069, 3.553, -7.827], [-6.155, 3.563, -7.82], [1.535, 6.21, -7.818], [-3.072, 5.346, -7.274], [3.089, 5.317, -7.268], [6.14, 5.328, -7.267], [-0.016, 5.328, -7.245], [1.543, 2.681, -7.242], [-1.529, 2.655, -7.245], [-4.614, 2.666, -7.217], [-4.613, 2.665, -5.334], [-3.074, 5.338, -5.363], [-1.533, 2.659, -5.35], [-0.008, 5.33, -5.35], [-0.007, -0.001, -5.36], [1.543, 2.673, -5.348], [3.084, 5.323, -5.36], [-6.158, 3.555, -4.722], [3.081, 3.553, -4.72], [-3.071, 3.558, -4.722], [-1.54, 6.22, -4.72], [-1.539, 0.886, -4.72], [0.0, 3.553, -4.718], [1.54, 6.211, -4.722], [-6.153, 3.553, -2.831], [3.077, 3.553, -2.831], [-3.077, 3.553, -2.831], [-1.538, 6.217, -2.831], [-1.538, 0.888, -2.831], [0.0, 3.553, -2.831], [1.538, 6.217, -2.831], [0.0, 1.776, -2.204], [1.538, 4.441, -2.204], [-4.615, 4.441, -2.204], [4.615, 4.441, -2.204], [-3.077, 1.776, -2.204], [-1.538, 4.441, -2.204], [0.0, 7.105, -2.204], [0.0, 1.776, -0.317], [1.538, 4.441, -0.317], [-4.615, 4.441, -0.317], [4.615, 4.441, -0.317], [-3.077, 1.776, -0.317], [-1.538, 4.441, -0.317], [0.0, 7.105, -0.317], [-4.615, 2.664, 0.307], [-3.077, 5.329, 0.307], [-1.538, 2.664, 0.307], [0.0, 5.329, 0.307], [0.0, 0.0, 0.307], [1.538, 2.664, 0.307], [3.077, 5.329, 0.307], [-4.615, 2.664, 2.2], [-3.077, 5.329, 2.2], [-1.538, 2.664, 2.2], [0.0, 5.329, 2.2], [0.0, 0.0, 2.2], [1.538, 2.664, 2.2], [3.077, 5.329, 2.2], [0.0, 1.776, 2.831], [1.538, 4.441, 2.831], [-4.615, 4.441, 2.831], [4.615, 4.441, 2.831], [-3.077, 1.776, 2.831], [-1.538, 4.441, 2.831], [0.0, 7.105, 2.831], [0.0, 1.774, 4.714], [1.535, 4.443, 4.713], [-4.614, 4.441, 4.728], [4.614, 4.442, 4.706], [-3.077, 1.768, 4.718], [-1.536, 4.431, 4.712], [-0.001, 7.107, 4.716], [-6.156, 3.56, 5.372], [3.078, 3.563, 5.357], [-3.075, 3.538, 5.364], [-1.548, 6.213, 5.312], [-1.534, 0.882, 5.353], [0.008, 3.542, 5.336], [1.536, 6.219, 5.349], [-1.526, 6.193, 7.179], [0.019, 3.578, 7.221], [3.086, 3.584, 7.242], [1.498, 6.21, 7.242], [-3.072, 3.517, 7.25], [-1.522, 0.882, 7.238], [-6.166, 3.566, 7.266], [-0.018, 5.323, 7.797], [-3.084, 5.306, 7.83], [-1.491, 2.648, 7.862], [-1.542, 7.953, 7.856], [-4.644, 2.658, 7.881], [3.071, 5.379, 7.88], [1.564, 2.704, 7.904], [-0.826, 5.128, 9.548], [-3.117, 5.111, 9.696], [-1.484, 7.541, 9.718], [-1.145, 2.62, 9.736], [3.075, 5.719, 9.741], [-4.87, 2.637, 9.748], [1.808, 2.92, 9.779], [2.76, 4.327, 11.447], [-2.318, 6.238, 11.475], [0.378, 5.299, 11.522], [-1.911, 3.71, 11.496], [-3.862, 1.707, 11.491], [-1.3, 0.819, 11.582], [0.566, 2.659, 11.557], [-6.412, 2.677, 11.537], [-4.447, 4.354, 11.647], [-0.476, 4.063, 13.606], [4.133, 4.816, 13.635], [1.649, 5.798, 13.654], [0.106, 1.351, 13.665], [-2.981, 4.933, 13.671], [-2.606, 2.418, 13.677], [-5.096, 3.04, 13.707], [-1.09, 6.801, 13.716], [1.941, 3.267, 13.726], [0.345, 5.17, 15.804], [-4.27, 4.269, 15.795], [-1.213, 0.715, 15.779], [-3.895, 1.74, 15.789], [-2.383, 6.182, 15.81], [0.686, 2.629, 15.808], [-1.804, 3.56, 15.796], [-6.447, 2.661, 15.815], [2.795, 4.438, 15.793], [-1.098, 6.802, 17.935], [1.99, 3.253, 17.914], [-2.626, 2.374, 17.919], [-5.083, 3.099, 17.929], [4.157, 4.876, 17.909], [-0.461, 3.997, 17.934], [-3.0, 4.902, 17.934], [0.07, 1.342, 17.913], [1.619, 5.792, 17.927], [-1.201, 0.733, 20.038], [0.34, 5.171, 20.061], [-4.269, 4.257, 20.051], [0.719, 2.632, 20.029], [-3.891, 1.732, 20.061], [-2.381, 6.165, 20.084], [2.806, 4.452, 20.011], [-1.818, 3.526, 20.067], [-6.448, 2.616, 20.058]]}, "structure_relaxed_in_r2scan": {"lattice_angstrom": [[6.153, 5.329, 0.0], [-7.692, 2.664, 0.0], [-3.808, -1.967, 36.873]], "species": ["Ta", "Ni", "Ni", "Ni", "Ta", "Ta", "Ni", "Ni", "Ni", "Ni", "Ni", "Ta", "Ni", "Ni", "Ta", "Ta", "Ni", "Ni", "Si", "Si", "Si", "Si", "Si", "Si", "Si", "C", "C", "C", "C", "C", "C", "C", "Si", "Si", "Si", "Si", "Si", "Si", "Si", "C", "C", "C", "C", "C", "C", "C", "Si", "Si", "Si", "Si", "Si", "Si", "Si", "C", "C", "C", "C", "C", "C", "C", "Si", "Si", "Si", "Si", "Si", "Si", "Si", "C", "C", "C", "C", "C", "C", "C", "Si", "Si", "Si", "Si", "Si", "Si", "Si", "C", "C", "C", "C", "C", "C", "C", "Si", "Si", "Si", "Si", "Si", "Si", "Si", "C", "C", "C", "C", "C", "C", "C", "Si", "Si", "Si", "Si", "Si", "Si", "Si", "C", "C", "C", "C", "C", "C", "C", "Si", "Si", "Si", "Si", "Si", "Si", "Si", "C", "C", "C", "C", "C", "C", "C", "Ni", "Si", "Si", "Si", "Si", "Si", "Si", "Ni", "Ni", "Ta", "Ni", "Ni", "Ta", "Ni", "Ni", "Ta", "Ni", "Ni", "Ni", "Ni", "Ni", "Ta", "Ni", "Ta", "Ta", "Ta", "Ta", "Ta", "Ni", "Ni", "Ni", "Ni", "Ni", "Ni", "Ta", "Ta", "Ta", "Ni", "Ni", "Ni", "Ni", "Ni", "Ni", "Ta", "Ta", "Ta", "Ni", "Ni", "Ni", "Ni", "Ni", "Ni"], "cartesian_positions_angstrom": [[5.85, 5.263, -14.808], [3.948, 3.24, -14.765], [-1.285, 5.079, -14.753], [1.842, 1.565, -14.7], [1.148, 4.362, -14.696], [-3.476, 3.374, -14.682], [3.335, 5.97, -14.688], [-0.777, 2.471, -14.696], [0.722, 6.883, -14.615], [4.582, 4.505, -12.762], [0.54, 1.068, -12.639], [2.656, 2.836, -12.66], [-2.527, 4.438, -12.621], [1.975, 5.45, -12.58], [-0.695, 6.206, -12.623], [-1.9, 1.67, -12.615], [-4.746, 2.769, -12.423], [0.049, 3.649, -12.415], [4.608, 4.441, -10.517], [-1.552, 4.389, -10.447], [1.488, 4.463, -10.45], [0.049, 1.779, -10.432], [-4.596, 4.314, -10.382], [0.091, 7.184, -10.361], [-3.18, 1.787, -10.375], [-1.516, 6.218, -9.859], [3.06, 3.52, -9.869], [-1.547, 0.895, -9.833], [-0.006, 3.543, -9.742], [-6.157, 3.565, -9.66], [-3.066, 3.534, -9.685], [1.525, 6.193, -9.674], [3.068, 3.533, -7.922], [-1.526, 6.217, -7.919], [-1.543, 0.891, -7.91], [-0.003, 3.547, -7.865], [-3.071, 3.544, -7.833], [-6.158, 3.553, -7.817], [1.536, 6.2, -7.825], [-3.073, 5.337, -7.273], [3.087, 5.308, -7.265], [6.139, 5.32, -7.258], [-0.013, 5.322, -7.237], [1.541, 2.671, -7.234], [-1.533, 2.65, -7.236], [-4.614, 2.656, -7.214], [-4.614, 2.66, -5.336], [-3.075, 5.334, -5.364], [-1.535, 2.655, -5.348], [-0.009, 5.325, -5.348], [-0.009, -0.007, -5.357], [1.542, 2.669, -5.347], [3.083, 5.318, -5.36], [-6.158, 3.551, -4.72], [3.08, 3.549, -4.717], [-3.073, 3.555, -4.72], [-1.541, 6.216, -4.717], [-1.54, 0.883, -4.717], [-0.0, 3.55, -4.714], [1.54, 6.208, -4.72], [-6.153, 3.553, -2.831], [3.077, 3.553, -2.831], [-3.077, 3.553, -2.831], [-1.538, 6.217, -2.831], [-1.538, 0.888, -2.831], [0.0, 3.553, -2.831], [1.538, 6.217, -2.831], [0.0, 1.776, -2.204], [1.538, 4.441, -2.204], [-4.615, 4.441, -2.204], [4.615, 4.441, -2.204], [-3.077, 1.776, -2.204], [-1.538, 4.441, -2.204], [0.0, 7.105, -2.204], [0.0, 1.776, -0.317], [1.538, 4.441, -0.317], [-4.615, 4.441, -0.317], [4.615, 4.441, -0.317], [-3.077, 1.776, -0.317], [-1.538, 4.441, -0.317], [0.0, 7.105, -0.317], [-4.615, 2.664, 0.307], [-3.077, 5.329, 0.307], [-1.538, 2.664, 0.307], [0.0, 5.329, 0.307], [0.0, 0.0, 0.307], [1.538, 2.664, 0.307], [3.077, 5.329, 0.307], [-4.615, 2.664, 2.2], [-3.077, 5.329, 2.2], [-1.538, 2.664, 2.2], [0.0, 5.329, 2.2], [0.0, 0.0, 2.2], [1.538, 2.664, 2.2], [3.077, 5.329, 2.2], [0.0, 1.776, 2.831], [1.538, 4.441, 2.831], [-4.615, 4.441, 2.831], [4.615, 4.441, 2.831], [-3.077, 1.776, 2.831], [-1.538, 4.441, 2.831], [0.0, 7.105, 2.831], [-0.0, 1.783, 4.717], [1.533, 4.451, 4.717], [-4.616, 4.449, 4.73], [4.613, 4.449, 4.71], [-3.08, 1.775, 4.718], [-1.536, 4.439, 4.717], [-0.004, 7.114, 4.719], [-6.159, 3.569, 5.371], [3.076, 3.572, 5.357], [-3.077, 3.547, 5.359], [-1.55, 6.22, 5.321], [-1.537, 0.892, 5.346], [0.006, 3.55, 5.346], [1.531, 6.227, 5.345], [-1.524, 6.216, 7.198], [0.016, 3.594, 7.242], [3.077, 3.597, 7.244], [1.497, 6.225, 7.238], [-3.08, 3.538, 7.246], [-1.531, 0.9, 7.232], [-6.167, 3.579, 7.271], [-0.016, 5.339, 7.81], [-3.091, 5.323, 7.838], [-1.506, 2.669, 7.865], [-1.551, 7.978, 7.853], [-4.643, 2.67, 7.872], [3.065, 5.395, 7.868], [1.56, 2.715, 7.915], [-0.891, 5.247, 9.551], [-3.157, 5.138, 9.71], [-1.573, 7.611, 9.716], [-1.232, 2.64, 9.735], [3.057, 5.752, 9.726], [-4.796, 2.608, 9.739], [1.825, 2.912, 9.782], [2.751, 4.335, 11.412], [-2.289, 6.202, 11.473], [0.401, 5.267, 11.483], [-1.938, 3.727, 11.482], [-3.873, 1.684, 11.501], [-1.291, 0.82, 11.565], [0.508, 2.666, 11.493], [-6.369, 2.599, 11.465], [-4.486, 4.343, 11.652], [-0.475, 4.065, 13.563], [4.141, 4.779, 13.577], [1.642, 5.779, 13.598], [0.154, 1.334, 13.608], [-2.959, 4.895, 13.628], [-2.588, 2.367, 13.654], [-5.08, 2.995, 13.662], [-1.072, 6.779, 13.694], [1.96, 3.235, 13.716], [0.37, 5.126, 15.775], [-4.244, 4.235, 15.75], [-1.184, 0.682, 15.74], [-3.852, 1.685, 15.761], [-2.332, 6.131, 15.768], [0.725, 2.573, 15.782], [-1.768, 3.493, 15.768], [-6.412, 2.6, 15.779], [2.831, 4.394, 15.763], [-1.106, 6.802, 17.902], [1.993, 3.248, 17.887], [-2.626, 2.366, 17.884], [-5.091, 3.131, 17.895], [4.149, 4.907, 17.879], [-0.466, 3.998, 17.907], [-3.016, 4.9, 17.896], [0.044, 1.346, 17.887], [1.587, 5.798, 17.901], [-1.174, 0.705, 20.019], [0.362, 5.136, 20.024], [-4.24, 4.225, 20.011], [0.769, 2.582, 20.01], [-3.827, 1.688, 20.034], [-2.341, 6.116, 20.055], [2.842, 4.416, 20.0], [-1.78, 3.471, 20.042], [-6.412, 2.545, 20.038]]}}], "notes_on_the_results": {"notes": ["the search could add or remove atoms at the chemical potentials given, as if from a reservoir, and the interface energy includes what that gained; had the two crystals been their only source, with pure elements left over, the same cells would give 2.02 J/m², or less if those elements reacted in turn"]}, "run_times": ["structure search with the learned potential PET-MAD, 3 runs (182 to 236 atoms): 1,021 to 1,305 s each on 16 vCPUs (AMD EPYC).", "r²SCAN relaxation in our DFT code, 3 runs (182 to 236 atoms): 259 to 435 s each on 16 vCPUs (AMD EPYC, Intel Xeon).", "r²SCAN single point in our DFT code (236 atoms): 4,364 s on 16 vCPUs (Intel Xeon).", "r²SCAN single point in our DFT code, 2 runs (182 to 202 atoms): 194 to 682 s each on 16 vCPUs (AMD EPYC, Intel Xeon)."]}